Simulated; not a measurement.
{"formula": "Hf6CuAl2", "space_group": "P-62m", "property": "relaxed structure and formation energy", "method": {"name": "r²SCAN", "program": "dft", "known_error": "On alloys and other crystals with few anions or none in our tests, it missed measured formation enthalpies by 0.05 eV per atom and volumes by 1.5% on average. Its competing phases and elements may have used any of our builds. Put on one zero, their energies agreed within 0.13 meV per atom in nine of ten, but about one magnetic run in fifty ended in another state."}, "notes": ["A learned potential took the relaxation's first steps, and DFT finished it. No distortion of lower symmetry was looked for, except any that an order of spins or orbitals brings, so the crystal may be unstable against one.", "The values with spin–orbit coupling rest on a further run, with no atom moved. All the others leave it out.", "The hull is built from a list of measured and predicted phases of these elements, in the same method. Most of those were relaxed by a learned potential and then loosely by DFT, which in a few left the potential's cell as it was.", "In our tests the cohesive energies of 22 transition metals missed by 0.4 eV per atom on average, and a compound carries its elements' errors in proportion.", "The states at the Fermi level are averaged over about 0.1 eV.", "A label such as Hf1 counts that element's sites, in the structure's order.", "The formation energy is relative to hcp Hf, fcc Cu and fcc Al.", "Our list of phases has no other structure of this formula, so none was compared."], "values": {"formation_energy_eV_per_atom": -0.27, "energy_above_hull_meV_per_atom": 13, "cohesive_energy_eV_per_atom": 5.74, "band_gap_eV": 0.0, "states_at_fermi_level_per_eV_per_atom": 0.72, "unenhanced_sommerfeld_coefficient_mJ_per_K2_per_mol_of_atoms": 1.7, "density_g_per_cm3": 11.14, "volume_Å3_per_atom": 19.68, "magnetic_order": "none", "formation_energy_with_spin_orbit_eV_per_atom": -0.274, "band_gap_with_spin_orbit_eV": 0.0, "states_at_fermi_level_with_spin_orbit_per_eV_per_atom": 0.74, "dimensions_of_bonding": 3, "is_polar": false, "nearest_neighbours_Å": {"Hf–Cu": 2.64, "Hf–Al": 2.92}, "neighbours": {"Hf1": "4 Al at 2.92 Å, 1 Cu at 3.11 Å and 8 Hf (2 at 3.15, 4 at 3.21 and 2 at 3.34 Å)", "Hf2": "2 Cu at 2.64 Å (79° apart), 2 Al at 2.93 Å and 10 Hf at 3.15 to 3.54 Å", "Cu": "9 Hf (6 at 2.64 and 3 at 3.11 Å)", "Al": "9 Hf (6 at 2.92 and 3 at 2.93 Å)"}, "shortest_distances_of_other_pairs_Å": {"Cu–Cu": 3.34, "Al–Al": 3.34}, "lowest_mixture_of_other_formulas": [{"formula": "Hf4Al3", "space_group": "P6/mmm", "share_of_atoms": 0.518, "formation_energy_eV_per_atom": -0.446, "structure_is_from": "the Materials Project"}, {"formula": "Hf2Cu", "space_group": "I4/mmm", "share_of_atoms": 0.333, "formation_energy_eV_per_atom": -0.153, "structure_is_from": "the Materials Project"}, {"formula": "Hf", "share_of_atoms": 0.148}], "energy_above_that_mixture_meV_per_atom": 13}, "structure": {"cell": {"a": 7.821, "c": 3.344}, "sites": [["Hf", "3f", 0.3978, 0, 0], ["Hf", "3g", 0.7388, 0, 0.5], ["Cu", "1a", 0, 0, 0], ["Al", "2d", "1/3", "2/3", 0.5]], "relaxed_in": "r²SCAN", "before_relaxation": {"source": "a calculated one from the Open Quantum Materials Database", "space_group": "P-62m", "cell": {"a": 7.852, "c": 3.335}, "sites": [["Hf", "3f", 0.3977, 0, 0], ["Hf", "3g", 0.736, 0, 0.5], ["Cu", "1a", 0, 0, 0], ["Al", "2d", "1/3", "2/3", 0.5]]}}, "notes_on_the_results": {"notes": ["No lower state came from starting with parallel or opposed spins."]}, "run_times": {"relaxation_and_ground_state": ["The learned potential PET-MAD, first guess at the structure, which DFT may not use (9 atoms): 16 s on 4 vCPUs (AMD EPYC).", "r²SCAN single point, 14 runs (9 atoms): from 23 s (275 k-points, light settings) to 80 s (275 k-points, spin-polarised, light settings) on 4 vCPUs (Intel Xeon), summing to 11 min.", "r²SCAN single point, 4 runs (18 atoms, spin-polarised, light settings): from 21 s (150 k-points) to 53 s (198 k-points) on 16 vCPUs, summing to 2.3 min.", "r²SCAN relaxation (9 atoms, 275 k-points, 6 steps): 59 s on 4 vCPUs (Intel Xeon).", "r²SCAN relaxation (9 atoms, 735 k-points, 4 steps): 20 s on 16 vCPUs (Intel Xeon).", "r²SCAN single point with band energies (9 atoms, 300 k-points, bands at 144 k-points): 12 s on 16 vCPUs (AMD EPYC).", "r²SCAN single point with density of states (9 atoms, 144 k-points, 1,152-point k-mesh for the density of states): 59 s on 4 vCPUs (Intel Xeon).", "r²SCAN+SOC single point with density of states (9 atoms, 144 k-points, 1,152-point k-mesh for the density of states): 22 s on 16 vCPUs (AMD EPYC).", "Together these used 1.8 vCPU-hours."]}}